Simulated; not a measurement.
{"formula": "Cs2BaTlSb2", "space_group": "Pmc2_1", "property": "plasma frequency and Fermi velocity", "method": {"name": "r²SCAN+rVV10", "program": "The DFT code and BoltzTraP2 26.3.1", "known_error": "In our tests on 28 metals, its plasma frequencies missed the measured ones by 13% in the median and were mostly too high, most of all in the magnets Fe and FeSn, at 1.7 and 2.6 times the measured."}, "notes": ["BoltzTraP2 interpolated the bands from 510 irreducible k-points. The sums over the Fermi surface are at 300 K, without spin–orbit coupling. The plasma frequency is Drude's, unscreened. All electrons are taken to have one mean free path λ, which isn't calculated. Correlations that make electrons heavier are left out."], "caution": "Some of these results are doubtful; see the notes after them.", "values": {"plasma_frequency_eV": 1.96, "rms_fermi_velocity_1e5_m_per_s": 5.41, "resistivity_times_mean_free_path_1e-16_ohm_m2": 79.5, "lowest_plasma_frequency_eV": 0.36, "highest_plasma_frequency_eV": 3.32, "resistivity_times_mean_free_path_along_best_axis_1e-16_ohm_m2": 28.4, "resistivity_times_mean_free_path_along_worst_axis_1e-16_ohm_m2": null}, "structure": {"cell": {"a": 5.639, "b": 10.291, "c": 8.41}, "sites": [["Cs", "2a", 0, 0.157, 0], ["Cs", "2b", 0.5, 0.0657, 0.3038], ["Ba", "2a", 0, 0.474, 0.299], ["Tl", "2b", 0.5, 0.3198, 0.6483], ["Sb", "2a", 0, 0.2123, 0.567], ["Sb", "2b", 0.5, 0.3907, 0.0266]], "relaxed_in": "r²SCAN+rVV10", "starting_structure": "a calculated one from the Alexandria database"}, "ground_state": {"method": "r²SCAN+rVV10", "program": "dft", "energy_above_hull_meV_per_atom": 18, "magnetic_order": "none"}, "notes_on_the_results": {"notes": ["The plasma frequency is 3.32 eV along a, 0.57 along c and 0.36 along b, with a root mean square of 1.96. On their own k-mesh, these sums have 0.20 states per eV and atom at the Fermi level.", "The resistivity times λ is 28.4 × 10⁻¹⁶ Ω m² along a, 551 along c and 1400 along b, with a harmonic mean of 79.5. A product of over 999 isn't given as a value, since it is only rough, and the k-mesh's noise can make it far too low.", "Its free electrons move almost only along one direction. Such a metal often opens a gap by a Peierls distortion, which needs a larger cell or less symmetry than the relaxation allows.", "The remaining notes are on the crystal's structure and ground state.", "The crystal's relaxation moved far from the starting structure."]}, "run_times": {"this_property": ["r²SCAN+rVV10 single point with band energies, 7 runs (12 atoms, 96 k-points): from 37 s (bands at 36 k-points) to 90 s (bands at 320 k-points) on 16 vCPUs (Intel Xeon), summing to 7.6 min.", "BoltzTraP2, band interpolation and Boltzmann transport, 4 runs (12 atoms, 2 bands): from 2 s (36 irreducible k-points) to 4 s (510 irreducible k-points) on 4 vCPUs (AMD EPYC), summing to 11 s.", "Together these used 2.0 vCPU-hours."]}}